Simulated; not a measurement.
{"formula": "Cu2ZnSnSe3S", "space_group": "P1", "property": "Seebeck coefficient against doping and temperature", "of": {"carriers": "electrons"}, "method": {"name": "Boltzmann equation at a constant relaxation time, on HSE06's bands with spin–orbit coupling, as our own script fitted them to its levels and r²SCAN's", "program": "The DFT code and BoltzTraP2 26.3.1", "known_error": "In our tests on 16 doped crystals with gaps under 1 eV in r²SCAN, it missed 66 measured coefficients by 20 μV/K in the median, and nine in ten by under 70."}, "notes": ["BoltzTraP2 interpolated the bands from 691 k-points that symmetry leaves distinct, and misses further points near the edges by about 2 meV.", "Each mass is that of one parabolic band with as many electrons and the same conductivity or Seebeck coefficient. Those are of the electrons alone, and count the undoped crystal's own among them.", "The values without an axis are for grains of all orientations side by side. In so low a symmetry the axes are the conductivity's principal ones, which are found anew at each doping and temperature.", "While one sign of carrier conducts, the coefficient depends on how the relaxation time changes with energy, and not on its length. The second set of values has scattering in proportion to the density of states, which in doped crystals missed measurements by more, nearly always falling short, and sometimes had the wrong sign.", "Doping only moves the Fermi level in the static crystal's bands, which is crude at 10²¹ per cm³. Phonon drag and polarons are left out, and whether the crystal can be so doped or so heated isn't calculated.", "The remaining notes are on the crystal's structure and ground state.", "r²SCAN puts Cu's and Ag's filled d levels too high, so such a compound's gap is typically 0.6 to 1.1 eV too narrow, and can close."], "caution": "Some of these results are doubtful; see the notes after them.", "values": {"net_doping_per_cm3": [1e+18, 1e+19, 1e+20, 1e+21], "seebeck_coefficient_microvolt_per_K": {"300 K": [-225, -80, -45, null], "600 K": [-322, -150, -87, null], "900 K": [-393, -223, -129, null]}, "seebeck_coefficient_with_scattering_by_density_of_states_microvolt_per_K": {"300 K": [-172, -38, 45, null], "600 K": [-255, -84, 33, null], "900 K": [-311, -128, 10, null]}, "seebeck_coefficient_by_axis_microvolt_per_K": {"best conducting": {"300 K": [-224, -79, -47, null], "600 K": [-321, -151, -94, null], "900 K": [-398, -228, -142, null]}, "second": {"300 K": [-225, -79, -47, null], "600 K": [-322, -150, -90, null], "900 K": [-395, -224, -134, null]}, "third": {"300 K": [-228, -80, -39, null], "600 K": [-322, -149, -73, null], "900 K": [-387, -214, -105, null]}}, "conductivity_over_relaxation_time_1e18_per_ohm_m_s": {"300 K": [0.21, 1.8, 10, null], "600 K": [0.18, 1.6, 9.7, null], "900 K": [0.15, 1.4, 8.7, null]}, "conductivity_over_relaxation_time_by_axis_1e18_per_ohm_m_s": {"best conducting": {"300 K": [0.23, 1.9, 11, null], "600 K": [0.2, 1.7, 11, null], "900 K": [0.16, 1.5, 9.8, null]}, "second": {"300 K": [0.22, 1.9, 11, null], "600 K": [0.19, 1.7, 10, null], "900 K": [0.16, 1.4, 9.1, null]}, "third": {"300 K": [0.19, 1.7, 9.0, null], "600 K": [0.17, 1.5, 8.3, null], "900 K": [0.14, 1.2, 7.2, null]}}, "undoped_seebeck_coefficient_microvolt_per_K": {"600 K": -468, "900 K": -285}, "undoped_seebeck_coefficient_with_scattering_by_density_of_states_microvolt_per_K": {"600 K": -720, "900 K": -471}, "undoped_seebeck_coefficient_by_axis_microvolt_per_K": {"best conducting": {"600 K": -434, "900 K": -271}, "second": {"600 K": -515, "900 K": -322}, "third": {"600 K": -458, "900 K": -261}}, "undoped_conductivity_over_relaxation_time_1e18_per_ohm_m_s": {"600 K": 0.00084, "900 K": 0.026}, "undoped_conductivity_over_relaxation_time_by_axis_1e18_per_ohm_m_s": {"best conducting": {"600 K": 0.0009, "900 K": 0.028}, "second": {"600 K": 0.00084, "900 K": 0.027}, "third": {"600 K": 0.00077, "900 K": 0.024}}, "undoped_carriers_of_each_sign_per_cm3": {"600 K": 3700000000000000.0, "900 K": 1.4e+17}, "fermi_level_above_the_conduction_band_bottom_eV": {"300 K": [0.01, 0.12, 0.39, null], "600 K": [-0.06, 0.1, 0.36, null], "900 K": [-0.15, 0.04, 0.31, null]}, "conductivity_mass_in_electron_masses": {"300 K": [0.13, 0.16, 0.27, null], "600 K": [0.15, 0.17, 0.29, null], "900 K": [0.19, 0.21, 0.32, null]}, "seebeck_mass_in_electron_masses": {"300 K": [0.12, 0.13, 0.32, null], "600 K": [0.13, 0.14, 0.33, null], "900 K": [0.16, 0.18, 0.36, null]}, "highest_power_factor_over_relaxation_time_1e10_W_per_m_K2_s": {"300 K": 3.7, "600 K": 12, "900 K": 22}, "doping_at_that_power_factor_per_cm3": {"300 K": 3e+20, "600 K": 3e+20, "900 K": 4e+20}, "seebeck_coefficient_at_that_power_factor_microvolt_per_K": {"300 K": -43, "600 K": -76, "900 K": -100}, "with_a_coefficient_of_at_least_100_microvolt_per_K": {"highest_power_factor_over_relaxation_time_1e10_W_per_m_K2_s": {"300 K": 1.3, "600 K": 4.0}, "doping_at_that_power_factor_per_cm3": {"300 K": 3e+18, "600 K": 3e+19}, "seebeck_coefficient_at_that_power_factor_microvolt_per_K": {"300 K": -139, "600 K": -100}}, "gap_of_these_bands_eV": 0.86}, "structure": {"cell": {"a": 5.625, "b": 5.627, "c": 6.872, "alpha": 114.05, "beta": 113.9, "gamma": 90.16}, "sites": [["Cu", "1a", 0, 0, 0], ["Cu", "1a", 0.2953, 0.7635, 0.5282], ["Zn", "1a", 0.5277, 0.4827, 0.0084], ["Sn", "1a", 0.7702, 0.2402, 0.5157], ["Se", "1a", 0.1623, 0.6411, 0.7755], ["Se", "1a", 0.3739, 0.373, 0.2542], ["Se", "1a", 0.9134, 0.8537, 0.2547], ["S", "1a", 0.6448, 0.1129, 0.7714]], "relaxed_in": "r²SCAN", "starting_structure": "a calculated one from the Materials Project"}, "ground_state": {"method": "r²SCAN", "program": "dft", "energy_above_hull_meV_per_atom": 16, "magnetic_order": "none"}, "notes_on_the_results": {"notes": ["The bands are r²SCAN's, corrected by a fit to HSE06's own levels at 56 k-points. Near the edges the fit misses a point that is left out of it by about 9 meV, on average.", "The bands have a gap of 0.86 eV, against a gap of 0.17 eV in r²SCAN with spin–orbit coupling. HSE06 was made self-consistent on a thin k-mesh, which can widen a narrow gap by about 0.05 eV.", "Within 0.3 eV of their bottom, the conduction bands have minima at Γ (one valley). Near the valence band's top the fit misses one of HSE06's own levels by 37 meV.", "The undoped values hang on the gap, and the coefficient above all on the assumption that electrons and holes have the same relaxation time. At 600 K they hold only for a perfect crystal, since a real one's defects can outnumber so few carriers. At 300 K the gap is too wide for the sums to give them.", "A null Seebeck coefficient at one doping is where the Fermi level would lie over 0.5 eV beyond the gap, which wasn't calculated.", "The highest power factor is sought among the dopings of 10¹⁷ to 10²¹ per cm³ that give the coefficient the carriers' own sign, and leave the Fermi level within 0.5 eV of the gap. At 300, 600 and 900 K it is still rising at one of those limits. At 300 and 600 K its coefficient is under 100 μV/K in size, so the carriers' own conduction of heat would leave a poor thermoelectric."]}, "run_times": {"this_property": ["r²SCAN+SOC single point with band energies, 11 runs (8 atoms, 120 k-points): from 29 s (bands at 22 k-points) to 64 s (bands at 89 k-points) on 16 vCPUs (AMD EPYC), summing to 9.3 min.", "Gaussian-process model of a hybrid's correction to the bands, 4 runs: 2 to 5 s each on 4 vCPUs (AMD EPYC), summing to 14 s.", "HSE06+SOC single point with band energies, 3 runs (8 atoms, 3×3×3 k-mesh, light settings): from 2.6 min (bands at 12 k-points) to 4.7 min (bands at 18 k-points) on 16 vCPUs (AMD EPYC), summing to 10 min.", "BoltzTraP2, band interpolation and Boltzmann transport (8 atoms, 10 bands, 691 irreducible k-points): 11 s on 4 vCPUs (AMD EPYC).", "BoltzTraP2, band interpolation and search for valleys (8 atoms, 10 bands, 691 irreducible k-points): 9 s on 4 vCPUs (AMD EPYC).", "Together these used 5.3 vCPU-hours."]}}